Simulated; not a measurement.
{"formula": "CoUSe3", "space_group": "Pnma", "property": "orbital make-up of the electronic states", "method": {"name": "r²SCAN, with Löwdin's projections of the states", "program": "our DFT code", "known_error": "In our tests on 61 crystals, our DFT code and VASP agreed within 0.05 eV on a centre and 1 point on a share nine times in ten, but another choice of orbitals often changes a share by 10 to 60% of itself, and typically moves a centre by 0.1 eV, or by 0.3 for an early metal's d and 0.7 for a metal's p."}, "notes": ["Our DFT code projects the states on free atoms' orbitals, made orthogonal by Löwdin's method, and our own script averages over energy, so counts and shares are approximate.", "A shell's centre is the mean energy of the middle 80% of its filled states, over all its element's atoms, and its marks are the means around their 10% and 90% points. Its count includes its share of the bonds, so a formally empty shell has one too.", "Energies are from the Fermi level, and states are counted down to −12 eV, or −17 for U 6d and Se 4p. A shell may have gaps between its marks, so its centre is a mean and needn't be a level. Weight in a distant band can pull a mark far out, and the centre too.", "In reality the 5f states of U are much changed by spin–orbit coupling and by correlation, which are left out, so their figures are only a rough guide.", "Densities of states are of both spins, and are converged to about 5%, except beside narrow peaks and in dips. Those at the Fermi level are averaged over about 0.1 eV, so beside a steep edge they take in its tail.", "The rest of the states lies in shells that aren't named, such as most elements' outer s, or in no orbital, as between the atoms. Most metals' empty p shells aren't projected on, so their neighbours' counts and shares take in part of that weight.", "The d shell of U is wide enough to take in part of the neighbours' states, so its weight in the filled states and at the Fermi level can be too high.", "These states are calculated without spin–orbit coupling, which would split Se 4p.", "The remaining notes are on the crystal's structure and ground state.", "A partly filled 5f shell has several states in r²SCAN, and a calculation can end in one that is up to 0.1 eV per atom above the lowest, with another gap and another ranking of the magnetic orders.", "The ground state's moments on uranium are the spins alone, without the orbital moments that spin–orbit coupling brings. The real moments on uranium, and their order, may be quite different, or they may vanish.", "r²SCAN puts the filled 5f levels of uranium too high and the empty ones too low, which can close a gap, and then makes its magnetic order unreliable.", "Without a U, r²SCAN can turn an insulating sulfide or selenide with moments into a metal, as r²SCAN did GaV₄S₈ in our tests, though most such metals had no gap in HSE06 either.", "r²SCAN can give a metal moments that are too large, or that the real one lacks, and can choose the wrong order."], "caution": "The crystal's structure or ground state is in some doubt; see the notes after the results.", "values": {"filled_shells": {"Co 3d": {"electrons_per_atom": 7.7, "centre_eV": -1.61, "lower_mark_eV": -3.8, "upper_mark_eV": -0.6}, "U 6d": {"electrons_per_atom": 2.4, "centre_eV": null, "lower_mark_eV": null, "upper_mark_eV": -1.6}, "U 5f": {"electrons_per_atom": 2.9, "centre_eV": -0.98, "lower_mark_eV": -2.9, "upper_mark_eV": -0.4}, "Se 4p": {"electrons_per_atom": 4.4, "centre_eV": -3.36, "lower_mark_eV": -5.4, "upper_mark_eV": -1.2}}, "states_at_the_fermi_level_per_eV_per_atom": 0.28, "mean_states_per_eV_per_atom_in_ranges_from_the_fermi_level": {"−1.5 to 0 eV": 1.16, "−0.3 to 0 eV": 0.3, "0 to 0.3 eV": 0.34, "0 to 1.5 eV": 0.91}, "shares_at_the_fermi_level_percent": {"U 5f": 37, "Se 4p": 32, "Co 3d": 23, "U 6d": 5, "the rest": 4}, "states_at_the_fermi_level_per_eV_per_atom_of_its_element": {"Co 3d": 0.32, "U 6d": 0.068, "U 5f": 0.51, "Se 4p": 0.15}}, "structure": {"cell": {"a": 7.344, "b": 9.082, "c": 6.266}, "sites": [["Co", "4a", 0, 0, 0], ["U", "4c", 0.1279, 0.25, 0.4346], ["Se", "4c", 0.4701, 0.25, 0.6378], ["Se", "8d", 0.1719, 0.5522, 0.6672]], "relaxed_in": "r²SCAN", "starting_structure": "a calculated one from the Materials Project"}, "ground_state": {"method": "r²SCAN", "program": "our DFT code", "energy_above_hull_meV_per_atom": 27, "magnetic_order": "ferromagnetic"}, "notes_on_the_results": {"notes": ["Part of U 6d lies far down, among the s bands, which pull its lower mark down to −13.3 eV, and can pull its centre too, which comes out at −5.08 eV, so neither is given as a value.", "Within 1.5 eV of the Fermi level the density of states, per eV and atom and averaged over about 0.1 eV, is highest (2.00) at +1.30 eV. Within 1.5 eV of the Fermi level it is lowest (0.24) at −0.10 eV.", "The remaining notes are on the crystal's structure and ground state.", "Learned potentials relaxed some other structures of this formula and put them higher, and DFT didn't calculate them, so one may still be lower."]}, "run_times": {"this_property": ["Our DFT code, r²SCAN single point with density of states (20 atoms, 120 k-points, 792-point k-mesh for the density of states, spin-polarised): 4.0 min on 16 vCPUs (AMD EPYC)."]}}